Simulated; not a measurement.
{"material": "R-3m Bi(01-12) on Pnma PtSi(101)", "family": "joints between two conductors", "design": {"substrate": "PtSi", "film": "Bi", "fit": 1}, "method": "One abrupt interface between two stoichiometric slabs in vacuum, at 0 K, with the film strained to the substrate. Indices are on the axes of each space group's standard setting. Each crystal was relaxed beforehand in r²SCAN+rVV10 in VASP. The learned potential PET-MAD ranked its faces and endings, and with D3 chose the arrangement, and but for magnetic metals and some other magnets set the film's thinning and inner displacements and each slab's far face, which DFT holds as they are. r²SCAN+rVV10 in our DFT code (PAW, 480 eV, dipole correction) relaxed up to 6 Å on each side of the interface, and the same atoms of each slab alone, for up to three pairs of endings. The values are those of the pair with the highest work of separation less the cost of its two cuts, which is the potential's less what the bare slabs gain in DFT.", "check_against_measurements": {"summary": "The works were compared with published values for 30 pairs. The 6 pairs of solid elements, whose values rest on estimated surface energies, were 0.27 J/m² off (root mean square), but the 24 of a metal on a carbide, nitride or boride, mostly measured as liquid drops and then raised by 28% (the median by which the solid metals' calculated surface energies exceed their liquids' measured surface tensions), were 1.3 J/m² too high on average, and their differences hardly beat predicting none (1.15 against 1.26 J/m²). The work functions of 41 faces, nearly all of elements, were 0.31 eV off, and 0.11 eV too low on average. Works between other compounds, and the distance, are unchecked. About a fifth of the library was added after this comparison: most of its magnets, ordered alloys and semimetals, every crystal of over 24 atoms, and those with Pr, Nd or a noble gas.", "properties": {"work of separation": {"bar": "missed, with an error in a change of 1.18 J/m², against a bar of 0.45 and 1.44 for predicting no change", "least_change_taken_as_resolved": "1.45 J/m²"}, "contact potential": {"bar": "missed, with an error in a change of 0.41 eV, against a bar of 0.30 and 0.82 for predicting no change", "least_change_taken_as_resolved": "0.45 eV"}}}, "warnings": ["So thin a slab of Bi(01-12) tends to pair its four planes into two bilayers, and then lacks the bulk's interior.", "Nothing tests how far the two crystals would react in time, or whether this interface could be grown. Other faces, endings or oxygen contents can give very different values."], "caution": "Some of these results are doubtful; see the notes after them.", "substrate": {"formula": "PtSi", "space_group": "Pnma", "lattice_lengths_A": [5.611, 3.606, 5.932], "face": "(101)", "cells_in_the_ending": 1, "outer_planes_before_relaxing": "Pt₂Si, Si at 0.9 Å, Si at 1.7 Å, Pt₂Si at 2.5 Å", "on_the_relaxed_bare_face": "each element's outermost atom lies at a depth of 0.0 Å for Si and 0.5 Å for Pt", "bare_work_function_eV": 5.08}, "film": {"formula": "Bi", "space_group": "R-3m", "lattice_lengths_A": [4.524, 4.524, 12.052], "face": "(01-12)", "cells_in_the_ending": 1, "outer_planes_before_relaxing": "Bi₂, Bi₂ at 3.4 Å", "note": "The lattice lengths are the unstrained crystal's, and the bare levels the strained film's.", "bare_work_function_eV": 4.03}, "fit": "4 cells of Bi(01-12) on 3 of PtSi(101), with [2-1-10] along [1-1-1], in 88.3 Å² and 104 atoms; the film is strained by +3.3% and −1.4% in the plane and −0.4% along its normal", "values": {"work_of_separation_J_per_m2": 1.46, "shortest_distance_across_A": 2.76, "contact_potential_eV": -1.06}, "standard_errors": {}, "definitions": {"work_of_separation_J_per_m2": "The energy to part the interface into two relaxed slabs, with the film still strained.", "shortest_distance_across_A": "The shortest distance between an atom of the substrate and one of the film.", "contact_potential_eV": "The film's work function less the substrate's, on the bare faces that join."}, "search": ["the learned potential PET-MAD, with D3's dispersion, relaxed 32 placings, and has a work of separation of 1.28 J/m² for this one", "PtSi ends, before relaxing and in one cell of its face, in Pt₂Si, Si at 0.9 Å, Si at 1.7 Å, Pt₂Si at 2.5 Å", "Bi ends, before relaxing and in one cell of its face, in Bi₂, Bi₂ at 3.4 Å"], "other_endings": [], "bonding": "shortest distance across 2.76 Å (Bi–Pt, the film's atom first); contacts within 1.17 times their covalent radii and 0.7 Å of both atoms' shortest: Bi–Pt 9.1 per nm² at 2.76–3.05 Å, Bi–Si 1.1 per nm² at 2.96 Å", "structure": {"cell_A": [[3.606, 8.165, 0.0], [-10.818, 0.0, 0.0], [0.0, 0.0, 35.84]], "symbols": "Pt Pt Si Si Si Si Pt Pt Pt Pt Si Si Si Si Pt Pt Pt Pt Si Si Si Si Pt Pt Pt Pt Si Si Si Si Pt Pt Pt Pt Si Si Si Si Pt Pt Pt Pt Si Si Si Si Pt Pt Pt Pt Si Si Si Si Pt Pt Pt Pt Si Si Si Si Pt Pt Pt Pt Si Si Si Si Pt Pt Bi Bi Bi Bi Bi Bi Bi Bi Bi Bi Bi Bi Bi Bi Bi Bi Bi Bi Bi Bi Bi Bi Bi Bi Bi Bi Bi Bi Bi Bi Bi Bi", "substrate_atoms": 72, "positions_from_the_learned_potential_A": [[-4.51, 4.35, 6.65], [-6.31, 0.2, 6.68], [-6.31, 5.94, 6.55], [-6.31, 2.58, 7.21], [-4.51, 0.48, 8.12], [-4.5, 5.23, 8.79], [-4.51, 2.79, 9.05], [-6.3, 6.8, 9.07], [-4.5, 0.4, 10.57], [-6.32, 4.45, 10.63], [-6.31, 2.04, 10.75], [-6.31, 6.82, 11.45], [-4.51, 4.74, 12.22], [-4.5, 1.37, 12.91], [-4.51, 7.12, 13.06], [-6.32, 3.01, 13.08], [-4.52, 4.73, 14.59], [-6.31, 0.66, 14.63], [-6.3, 6.37, 14.86], [-6.31, 2.98, 15.54], [-4.5, 0.91, 16.44], [-4.48, 5.68, 16.97], [-4.48, 3.28, 16.99], [-6.26, 7.33, 17.07], [-0.91, 4.35, 6.65], [-2.71, 0.2, 6.68], [-2.71, 5.94, 6.55], [-2.71, 2.58, 7.21], [-0.9, 0.48, 8.12], [-0.89, 5.23, 8.79], [-0.91, 2.79, 9.05], [-2.7, 6.8, 9.07], [-0.9, 0.4, 10.57], [-2.71, 4.45, 10.63], [-2.7, 2.04, 10.75], [-2.7, 6.82, 11.45], [-0.9, 4.74, 12.22], [-0.89, 1.37, 12.91], [-0.91, 7.13, 13.05], [-2.7, 3.02, 13.08], [-0.89, 4.74, 14.59], [-2.69, 0.67, 14.6], [-2.7, 6.36, 14.8], [-2.65, 2.97, 15.54], [-0.9, 0.93, 16.48], [-0.89, 5.75, 16.92], [-0.87, 3.33, 17.06], [-2.73, 7.33, 16.98], [-8.12, 4.35, 6.65], [-9.92, 0.2, 6.68], [0.9, 5.94, 6.55], [0.9, 2.58, 7.21], [-8.11, 0.48, 8.12], [-8.11, 5.23, 8.79], [-8.12, 2.79, 9.05], [0.91, 6.8, 9.07], [-8.11, 0.4, 10.57], [0.9, 4.45, 10.63], [-9.91, 2.04, 10.75], [0.9, 6.82, 11.45], [-8.11, 4.74, 12.22], [-8.12, 1.36, 12.9], [2.71, 7.11, 13.06], [0.91, 3.01, 13.09], [-8.11, 4.73, 14.62], [-9.93, 0.65, 14.66], [0.91, 6.38, 14.83], [0.9, 2.97, 15.55], [-8.1, 0.93, 16.4], [-8.12, 5.78, 16.94], [-8.11, 3.31, 17.06], [0.89, 7.38, 17.0], [1.71, 5.12, 29.29], [-5.57, 5.94, 29.26], [-5.9, 6.12, 26.21], [2.11, 4.92, 26.22], [0.02, 0.97, 22.83], [-5.55, 5.96, 22.95], [-5.99, 6.06, 19.76], [2.02, 4.74, 19.63], [-2.8, 7.16, 29.29], [0.74, 7.98, 29.26], [0.41, 8.16, 26.21], [-2.4, 6.96, 26.22], [-4.62, 3.11, 22.94], [0.86, 7.91, 22.88], [0.4, 8.09, 19.73], [-2.43, 6.91, 19.76], [-0.09, 1.04, 29.29], [-7.37, 1.86, 29.26], [-7.7, 2.04, 26.21], [0.31, 0.84, 26.22], [1.8, 5.05, 22.94], [-7.38, 1.9, 22.87], [-7.71, 1.9, 19.53], [0.26, 0.78, 19.53], [-4.6, 3.08, 29.29], [-1.06, 3.9, 29.26], [-1.39, 4.08, 26.21], [-4.2, 2.88, 26.22], [-2.8, 7.22, 22.96], [-0.94, 3.82, 22.92], [-1.52, 3.99, 19.75], [-4.3, 2.76, 19.71]], "relaxed_positions_A": [[-4.51, 4.35, 6.65], [-6.31, 0.2, 6.68], [-6.31, 5.94, 6.55], [-6.31, 2.58, 7.21], [-4.51, 0.48, 8.12], [-4.5, 5.23, 8.79], [-4.51, 2.79, 9.05], [-6.3, 6.8, 9.07], [-4.5, 0.4, 10.57], [-6.32, 4.45, 10.63], [-6.31, 2.04, 10.75], [-6.31, 6.82, 11.45], [-4.51, 4.74, 12.22], [-4.52, 1.39, 12.91], [-4.52, 7.15, 13.05], [-6.32, 3.03, 13.09], [-4.51, 4.79, 14.58], [-6.32, 0.66, 14.63], [-6.31, 6.4, 14.89], [-6.32, 3.02, 15.53], [-4.53, 0.98, 16.42], [-4.52, 5.75, 17.0], [-4.49, 3.35, 16.97], [-6.33, 7.36, 17.1], [-0.91, 4.35, 6.65], [-2.71, 0.2, 6.68], [-2.71, 5.94, 6.55], [-2.71, 2.58, 7.21], [-0.9, 0.48, 8.12], [-0.89, 5.23, 8.79], [-0.91, 2.79, 9.05], [-2.7, 6.8, 9.07], [-0.9, 0.4, 10.57], [-2.71, 4.45, 10.63], [-2.7, 2.04, 10.75], [-2.7, 6.82, 11.45], [-0.9, 4.74, 12.22], [-0.89, 1.39, 12.91], [-0.91, 7.15, 13.04], [-2.71, 3.04, 13.07], [-0.9, 4.79, 14.57], [-2.7, 0.68, 14.59], [-2.71, 6.4, 14.82], [-2.7, 2.99, 15.51], [-0.92, 0.99, 16.5], [-0.91, 5.8, 16.93], [-0.93, 3.39, 16.98], [-2.75, 7.37, 17.01], [-8.12, 4.35, 6.65], [-9.92, 0.2, 6.68], [0.9, 5.94, 6.55], [0.9, 2.58, 7.21], [-8.11, 0.48, 8.12], [-8.11, 5.23, 8.79], [-8.12, 2.79, 9.05], [0.91, 6.8, 9.07], [-8.11, 0.4, 10.57], [0.9, 4.45, 10.63], [-9.91, 2.04, 10.75], [0.9, 6.82, 11.45], [-8.11, 4.74, 12.22], [-8.13, 1.39, 12.91], [2.7, 7.14, 13.05], [0.91, 3.04, 13.1], [-8.11, 4.78, 14.61], [-9.94, 0.66, 14.66], [0.9, 6.41, 14.81], [0.9, 3.0, 15.55], [-8.12, 0.96, 16.42], [-8.17, 5.8, 16.98], [-8.11, 3.35, 17.05], [0.87, 7.42, 16.98], [1.78, 5.11, 29.3], [-5.5, 5.93, 29.27], [-5.83, 6.1, 26.22], [2.17, 4.9, 26.24], [0.07, 0.99, 22.92], [-5.48, 5.92, 23.0], [-5.9, 6.08, 19.8], [2.14, 4.75, 19.7], [-2.73, 7.15, 29.3], [0.81, 7.97, 29.27], [0.48, 8.14, 26.22], [-2.33, 6.94, 26.24], [-4.52, 3.06, 22.98], [0.89, 7.95, 22.89], [0.49, 8.11, 19.68], [-2.34, 6.91, 19.77], [-0.03, 1.02, 29.3], [-7.31, 1.85, 29.27], [-7.64, 2.02, 26.22], [0.37, 0.82, 26.24], [1.84, 5.08, 23.01], [-7.29, 1.87, 22.93], [-7.57, 1.94, 19.47], [0.4, 0.8, 19.57], [-4.53, 3.06, 29.3], [-1.0, 3.89, 29.27], [-1.33, 4.06, 26.22], [-4.14, 2.86, 26.24], [-2.72, 7.16, 22.97], [-0.92, 3.84, 22.98], [-1.32, 4.0, 19.69], [-4.15, 2.82, 19.66]], "largest_force_eV_per_A": 0.028}, "notes_on_the_results": {"warnings": ["Bi has few states at its Fermi level, which its faces, strain or doping can therefore move, and it's calculated without spin–orbit coupling."]}, "run_times": ["structure search with the learned potential PET-MAD and D3 (104 atoms): 177 s on 16 vCPUs (AMD EPYC).", "r²SCAN+rVV10 relaxation of a slab in our DFT code, 3 runs (32 to 104 atoms): 46 to 212 s each on 16 vCPUs (Intel Xeon).", "r²SCAN+rVV10 single point of a slab in our DFT code (104 atoms): 294 s on 60 vCPUs (AMD EPYC).", "r²SCAN+rVV10 single point of a slab in our DFT code, 2 runs (32 to 72 atoms): 105 to 340 s each on 16 vCPUs (Intel Xeon)."]}